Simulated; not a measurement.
{"formula": "Ni5Pt2Zn2", "space_group": "P-1", "property": "electric field gradients and quadrupole couplings", "method": {"name": "r²SCAN", "program": "our DFT code", "known_error": "These runs use our DFT code's usual PAW data, as the ground state did."}, "notes": ["The gradients are for atoms at rest. Vzz is the tensor's principal value of largest size. A coupling is the size of eQVzz/h, for the isotope's tabulated quadrupole moment Q (Stone, IAEA, INDC(NDS)-0833, 2021). A site's number counts its element's sites in the structure's order.", "Spin–orbit coupling is left out, which can move the gradients at and beside Pt. In our tests it moved some heavy elements' by next to nothing, and Bi's in Bi₂Se₃ by over half.", "We haven't compared a gradient at Pt with measurement, so the known error doesn't cover it.", "The gradients are those of the magnetic state, whose order, uneven filling of the orbitals or slight distortion can give a site a gradient or an asymmetry that the structure's symmetry forbids. Where it makes a site's atoms differ, the largest is given. An NQR line leaves out the hyperfine field of that order, which would split it.", "The remaining notes are on the crystal's structure and ground state.", "r²SCAN can give a metal moments that are too large, or that the real one lacks, and can choose the wrong order."], "caution": "Some of these results are doubtful; see the notes after them.", "structure": {"cell": {"a": 4.435, "b": 4.483, "c": 5.843, "alpha": 74.83, "beta": 83.24, "gamma": 80.17}, "sites": [["Ni", "1a", 0, 0, 0], ["Ni", "2i", 0.223, 0.1109, 0.5571], ["Ni", "2i", 0.3292, 0.6802, 0.3397], ["Pt", "2i", 0.1194, 0.5473, 0.7692], ["Zn", "2i", 0.4434, 0.2127, 0.1221]], "relaxed_in": "r²SCAN", "starting_structure": "a calculated one from the Alexandria database"}, "values": {"sites": {"Ni1": {"Vzz_1e21_V_per_m2": 1.34, "asymmetry": 0.72, "isotope": "61Ni", "quadrupole_coupling_size_MHz": 5.26, "highest_NQR_line_MHz": 2.85}, "Ni2": {"Vzz_1e21_V_per_m2": 1.2, "asymmetry": 0.55, "isotope": "61Ni", "quadrupole_coupling_size_MHz": 4.69, "highest_NQR_line_MHz": 2.46}, "Ni3": {"Vzz_1e21_V_per_m2": 1.2, "asymmetry": 0.91, "isotope": "61Ni", "quadrupole_coupling_size_MHz": 4.69, "highest_NQR_line_MHz": 2.65}, "Pt": {"Vzz_1e21_V_per_m2": 3.93, "asymmetry": 0.67, "Vzz_axis": "at 80° to its shortest bond (to Ni)"}, "Zn": {"Vzz_1e21_V_per_m2": -2.95, "asymmetry": 0.53, "isotope": "67Zn", "quadrupole_coupling_size_MHz": 8.71, "highest_NQR_line_MHz": 2.49}}}, "ground_state": {"method": "r²SCAN", "program": "our DFT code", "energy_above_hull_meV_per_atom": 98, "magnetic_order": "ferromagnetic"}, "notes_on_the_results": {"notes": ["By Löwdin's projections in our DFT code, Pt's d orbitals hold 9.15 electrons, and dxy + dx²−y² − (dxz + dyz)/2 − dz² is −0.07, with z along the axis of Vzz. These counts move charge from anions to cations, so they compare only between sites with like neighbours, and to about 0.03 electron. A positive imbalance makes Vzz more positive, but uneven p orbitals, which aren't counted, often outweigh it.", "The gradient at Pt is what is left of large parts that cancel.", "The gradient at Ni1, Ni2 and Ni3 is less sure than the known error says. In our repeats of gradients over 0.3 × 10²¹ V/m² that passed our other checks, our DFT code's and VASP's sizes differed by over a quarter at 17 of 48 sites of Ni, against 4% of the sites of most other elements.", "At Ni1, Ni2, Ni3 and Zn, a coarser mesh of k-points may change the gradient by up to a quarter, or by 0.04 × 10²¹ V/m² where it is small.", "Where the asymmetry is near 1, Vzz's sign and axis say little."]}, "run_times": {"this_property": ["Our DFT code, r²SCAN single point with electric field gradients (9 atoms, 3,780 k-points, spin-polarised): 1.9 min on 60 vCPUs (Intel Xeon).", "Our DFT code, r²SCAN single point with electric field gradients on a coarser k-mesh as a check (9 atoms, 1,764 k-points, spin-polarised): 4.8 min on 16 vCPUs (Intel Xeon).", "Our DFT code, r²SCAN single point (9 atoms, 924 k-points, spin-polarised): 3.5 min on 16 vCPUs (Intel Xeon).", "Together these used 4.1 vCPU-hours."]}}